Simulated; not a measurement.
{"formula": "EuCd2", "space_group": "Imma", "property": "magnetic ordering temperature, exchange couplings and magnons", "method": {"name": "r²SCAN+U (U = 5.4 eV on Eu) linear response, with a classical Monte Carlo", "program": "The DFT code and UppASD 6.0.2"}, "notes": ["These values belong to the calculated collinear order, which may well not be the real one, and another order would have others.", "The spins are turned slightly, with all the electrons free to relax, and the energy is mapped on E = −Σ J e·e over pairs of unit vectors, so a positive J favours parallel spins.", "The model leaves out anisotropy, which can hold a collinear order against a small gain.", "The Curie–Weiss temperature is much rougher than an ordering temperature, and can have the wrong sign where couplings compete.", "A coupling's neighbours are the number of such pairs that an atom of its first site has, on average.", "The remaining notes are on the crystal's structure and ground state.", "r²SCAN puts Eu's filled 4f levels too high, which narrows the gap of a compound of divalent Eu or closes it, and its volume can be 5% too small.", "r²SCAN can choose the wrong magnetic order in a metal."], "caution": "Some of these results are doubtful; see the notes after them.", "structure": {"cell": {"a": 5, "b": 7.787, "c": 8.435}, "sites": [["Eu", "4e", 0, 0.25, 0.0405], ["Cd", "8h", 0, 0.0492, 0.6656]], "relaxed_in": "r²SCAN", "starting_structure": "a calculated one from the Materials Project"}, "values": {"neel_temperature_K": null, "mean_field_temperature_K": null, "curie_weiss_temperature_K": 78, "model_keeps_the_order": false, "magnon_bandwidth_meV": null, "mean_spins_with_what_they_induce_μB": {"Eu": 7.47}, "chief_couplings": [{"pair": "Eu–Eu", "distance_Å": 3.95, "neighbours": 2, "spins": "opposed", "J_meV": 3.41}, {"pair": "Eu–Eu", "distance_Å": 4.33, "neighbours": 2, "spins": "opposed", "J_meV": -1.99}, {"pair": "Eu–Eu", "distance_Å": 5.0, "neighbours": 2, "spins": "parallel", "J_meV": -1.31}, {"pair": "Eu–Eu", "distance_Å": 6.26, "neighbours": 8, "spins": "parallel", "J_meV": 0.37}, {"pair": "Eu–Eu", "distance_Å": 6.37, "neighbours": 4, "spins": "opposed", "J_meV": 0.85}, {"pair": "Eu–Eu", "distance_Å": 9.44, "neighbours": 8, "spins": "parallel", "J_meV": 0.58}, {"pair": "Eu–Eu", "distance_Å": 9.91, "neighbours": 2, "spins": "opposed", "J_meV": 0.83}]}, "measured": ["Measured: Curie-Weiss temperature 50 K."], "ground_state": {"method": "r²SCAN", "program": "dft", "energy_above_hull_meV_per_atom": 0, "magnetic_order": "antiferromagnetic", "kind_of_order_is_decided_in_this_method": false}, "notes_on_the_results": {"notes": ["Europium's couplings are weak, so they can be sensitive to the PAW data, to the U, and to the orbitals on which that acts, which here are orthogonalised pseudo-atomic ones.", "In this calculation it is a metal.", "All of one atom's couplings add up to: Eu +4.80 meV. In such a sum each counts as positive where it favours this order. The model fades them out between 12 and 24 Å, and each sum is of the faded ones, though the chief couplings are given whole. Couplings that aren't listed change these sums markedly. In the model, parallel spins lie 7.7 meV per spin below this order, with the structure held.", "Cooled in UppASD, the model ends in a spiral or canted state, 8.5 meV per spin below this order. That gain is 78.0% of the cooled state's energy. In that state the Eu–Eu pairs at 3.95 Å that are opposed in this order have a mean cosine of +1.00, and the Eu–Eu pairs at 6.26 Å that are parallel in this order have a mean cosine of −0.66.", "In a classical Monte Carlo (UppASD) the cooled state orders at 71 K, against 79 K in mean field. Since that state isn't the collinear order that was calculated, neither of its temperatures is given as a value. Couplings from small turns may not hold so far from the calculated order, so they suggest only that turning some spins would lower it.", "The response is on a k-mesh of 600 points, with a smearing of 0.1 eV.", "A metal's distant couplings converge slowly. In our test on 142 metals of up to 16 atoms, by the force theorem, a k-mesh 1.5 times as fine, with the couplings faded out by 36 Å, changed the mean-field temperature by a median 1%. It changed those stiffnesses and magnon speeds that we would give as values by a median 3%, and one in ten by over 14%, and it reversed the order's stability against small turns in 9 of the metals.", "The remaining notes are on the crystal's structure and ground state.", "The magnetic order is undecided, since the lowest states are too close to rank with confidence."]}, "run_times": {"this_property": ["r²SCAN+U single point (6 atoms, 96 k-points, spin-polarised, light settings): 22 s on 4 vCPUs (AMD EPYC).", "r²SCAN+U single point with exchange couplings (6 atoms, 600 k-points, spin-polarised): 25 min on 60 vCPUs (Intel Xeon).", "UppASD, classical Heisenberg Monte Carlo temperature scan with the model's ground state (2 spins and 714 couplings per cell, supercells of some thousands of spins): 9.2 min on 2 vCPUs (AMD EPYC).", "Together these used 25 vCPU-hours."]}}